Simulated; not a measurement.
{"what": "The passage of one Ar atom from the gas through graphene with no defect.", "series": ["Gases through graphene with no defect (the gas changes)", "Ar through openings in graphene (the opening changes)", "Ar through sheets with no defect (the sheet changes)"], "method": "Plane-wave PAW DFT in VASP 6.6.1, with Gaussian smearing of 0.05 eV, and a correction of the energy for the cell's dipole. Structures, and every value that names no other method, are from r²SCAN+rVV10 on a shifted 2×2 k-mesh, at its own lattice constant. Structures, paths and vibrations are on quicker settings (450 eV, coarser grids and softer datasets), and the values under energies are single points at 500 eV. At each minimum and top the next lower total moment was tried too. So was the next higher, if the free guest and the empty sheet have that much, if moments were opposed, or if the gap for turning a spin was under 1.2 eV. Where a low-lying state had two or more unpaired electrons on separate atoms, one start with those opposed was tried as well. The values of HSE06+D3(BJ), rev-vdW-DF2, RPBE+D3(0) are single points at those structures, from r²SCAN+rVV10's lowest spin state and any of another total within 0.4 eV, and not their own minima or saddles. D3 is added by the library dftd3, with no three-body term. Each value under energies includes the change that r²SCAN+rVV10 gave on a shifted 4×4 k-mesh. The periodic cell is neutral, with one guest, and the sheet free-standing, with no substrate or field. Spin is collinear, with no spin–orbit coupling. Energies are static, with no zero-point or thermal terms, except where they say so.", "search": "The learned potential PET-MAD-S 1.6 proposed the structures. It relaxed the gas from 36 random places and turns within the sheet, each at a fixed height and within 1.9 Å of the cell's middle, and from ten above it. From 3 of the lowest of those in which the gas and the sheet stayed whole, it pulled the gas out to both sides, which gave 3 whole ways through. r²SCAN+rVV10 followed the lowest from end to end, by our own optimiser: each image was relaxed across the path, with a spring to its proposed place, and the saddles of any highest humps were then converged with no spring. A saddle's order was tested only in the gas's own vibrations. Minima were relaxed in r²SCAN+rVV10 with every atom free and the cell fixed. No way was tried on which the gas comes out in pieces or changes atoms with the sheet, and reactions weren't searched for, so a lower route or minimum may exist.", "lab_check": "This kind missed four of its five marks against measurements, in r²SCAN+rVV10, one of them only for want of two rates. The barriers out of bilayer silica's cage for Ar, Kr and Xe are 1% under, 11% over and 22% over those that we infer from release temperatures on Ru (Zhong et al., Adv. Funct. Mater. 29, 1806583), so their rise from Ar to Xe is 57% too steep. Ten wells on graphene are 19% deeper in all than values scaled from graphite's, and neon's twice as deep. Three wells' heights are within 4%. Of twelve measured limits on rates through perfect sheets, ten are met, and for two we have no rate. We found no measured barrier for a known vacancy, boundary or hole, so those are unchecked.", "known_errors": "The search can miss a lower path or minimum. Eight random cases were searched again, harder and from another seed: seven gave the same within 2 meV, and one a top 16% higher. In cells 1.8 times as large, three cases on graphene and h-BN had tops and wells within 7%. The other functionals are at the main one's lattice constant, so part of their spread is strain. In graphene and h-BN, RPBE gains about 0.8 eV for each Å by which the sheet's bonds lengthen in all, which can be most of a low barrier, and rev-vdW-DF2 a third of that. On the chalcogenides that turns the relaxations' noise into up to 0.01 eV, or all of helium's well. ", "definitions": "Energies count from the free, relaxed gas and the empty sheet, unless they say otherwise. The path runs from above the sheet to below it. A height is that of the gas's centre of mass over the sheet's middle plane, as that lies about the opening. A well is a minimum in which the gas is whole, and none of its atoms lies within 1.2 times their covalent radii's sum of one of the sheet's. A minimum that fails that test counts as bonded, but for a noble gas's. The energy that is simply called the well's is that of the lowest before the path's first hump, or where the faces are alike, of any deeper one after its last, whose mirror image would come first. One within the opening is any between the first and last humps, and can lie outside the sheet. The contacts are the shortest, and the tightest for the atoms' covalent radii, and needn't be whole shells. An element's widening is the mean move, away from the gas and within the sheet's plane, of its atom that is nearest to the gas and any up to 0.3 Å further.", "empty_sheet": {"cell": "C72", "lattice_constant_A": 2.456, "faces_are_alike": true, "widest_straight_channel_radius_to_the_nuclei_A": 1.42, "buckling_A": 0.02, "cell_moment_muB": 0}, "free_gas": {"moment_muB": 0}, "energies": {"top_over_the_free_gas_eV": {"r²SCAN+rVV10": 18.95, "HSE06+D3(BJ)": 19.61, "rev-vdW-DF2": 17.93, "RPBE+D3(0)": 17.87}, "well_over_the_free_gas_eV": {"r²SCAN+rVV10": -0.102, "HSE06+D3(BJ)": -0.1, "rev-vdW-DF2": -0.096, "RPBE+D3(0)": -0.086}, "top_over_the_well_eV": {"r²SCAN+rVV10": 19.05, "HSE06+D3(BJ)": 19.71, "rev-vdW-DF2": 18.03, "RPBE+D3(0)": 17.95}}, "agreement": {"top_over_the_free_gas": "The 4 functionals span 1.74 eV (9% of r²SCAN+rVV10's value), and agree on the sign.", "well_over_the_free_gas": "The 4 functionals span 0.016 eV (16% of r²SCAN+rVV10's value), and agree on the sign."}, "the_gas's_vibrations_per_cm": {"about": "Harmonic, with the sheet held still, and negative where imaginary. Those under about 100 are within the noise.", "at_the_top": [286, 469], "along_the_path": -89}, "what_zero_point_energy_would_add_to_the_top_eV": 0.047, "rates": {"about": "Passages a second through one opening, from the gas at 1 bar, by harmonic transition-state theory with no tunnelling: the prefactor times exp(−top/kT). The prefactor has the ideal gas's free energy, and its vibrations and zero-point energy, free and at the top, with the sheet held still and soft or imaginary modes taken as at least 50 cm⁻¹. It counts one saddle, however many alike there are, and assumes that the opening is empty, so it's rough, by a factor of ten or more. A method whose rate would exceed that at which the gas arrives at the channel is left out.", "at_25_C": {"the_gas's_entropy_J_per_mol_K": 155, "log10_of_arrivals_per_s": 8.2, "log10_of_the_prefactor_per_s": 5.2, "log10_of_the_rate_per_s": {"r²SCAN+rVV10": -315.1, "HSE06+D3(BJ)": -326.3, "rev-vdW-DF2": -297.9, "RPBE+D3(0)": -296.9}, "spread_in_decades": 29.4}, "at_400_C": {"the_gas's_entropy_J_per_mol_K": 172, "log10_of_arrivals_per_s": 8.0, "log10_of_the_prefactor_per_s": 5.4, "log10_of_the_rate_per_s": {"r²SCAN+rVV10": -136.4, "HSE06+D3(BJ)": -141.4, "rev-vdW-DF2": -128.8, "RPBE+D3(0)": -128.3}, "spread_in_decades": 13.0}}, "well_before_the_top": {"height_A": 3.32, "closest_contacts_A": ["Ar to C 3.54", "Ar to C 3.56", "Ar to C 3.60", "Ar to C 3.63", "Ar to C 3.67", "Ar to C 3.69"], "bader_charge_e": 0.0, "largest_move_of_a_sheet_atom_A": 0.02, "cell_moment_muB": 0}, "top_of_the_path": {"closest_contacts_A": ["Ar to C 1.75"], "bader_charge_e": 0.17, "widening_A": {"C": 0.23}, "largest_move_of_a_sheet_atom_A": 2.6, "sheet_bonds_opened": ["C–C from 1.42 to 3.88 Å", "C–C from 1.42 to 3.60 Å"], "cell_moment_muB": 0, "energy_of_deforming_the_sheet_alone_eV": 14.7}, "path": {"about": "In r²SCAN+rVV10 on the quicker settings and the coarser mesh, with the smearing's entropy. Here energies count from the first image, in which the gas is already near the sheet, at about -0.08 eV from the free gas. The images include the saddles that were climbed. The others are only roughly relaxed, on springs, and can lie a few per cent over those. Of two humps that mirror each other only one was climbed.", "images_eV": [0.0, 0.06, 0.54, 2.16, 7.07, 13.85, 15.73, 17.37, 18.59, 18.96, 18.72, 17.07, 14.92, 13.15, 5.73, 0.58, 0.06, 0.0, 0.0], "saddles": [{"eV": 18.96}]}, "structures": {"about": "Cartesian positions in Å, from r²SCAN+rVV10, of the guest and then of 24 of the sheet's atoms about its way.", "cell": [[14.737, 0.0, 0.0], [-7.368, 12.762, 0.0], [0.0, 0.0, 14.0]], "empty": ["C 0.00 1.42 0.00", "C 1.23 0.71 0.01", "C -1.23 3.55 0.00", "C 0.00 2.84 0.00", "C 2.46 -2.84 0.00", "C 1.23 -0.71 0.01", "C 2.46 -1.42 0.01", "C 2.46 1.42 0.01", "C 3.68 0.71 0.01", "C 1.23 3.55 0.00", "C 2.46 2.84 0.01", "C 3.68 -0.71 0.01", "C -3.68 0.71 0.00", "C -2.46 -2.84 0.00", "C -1.23 -3.55 0.00", "C -3.68 -0.71 0.00", "C -2.46 -1.42 0.00", "C -2.46 1.42 0.00", "C -1.23 0.71 0.00", "C -2.46 2.84 -0.01", "C 0.00 -2.84 0.01", "C 1.23 -3.55 0.00", "C -1.23 -0.71 0.00", "C 0.00 -1.42 0.01"], "well_before_the_top": ["Ar 1.16 1.94 3.31", "C 0.00 1.42 -0.01", "C 1.23 0.71 -0.01", "C -1.23 3.54 -0.01", "C 0.00 2.84 -0.01", "C 2.46 -2.84 0.00", "C 1.23 -0.71 -0.01", "C 2.46 -1.42 0.00", "C 2.46 1.42 -0.01", "C 3.68 0.71 0.00", "C 1.23 3.54 -0.01", "C 2.46 2.84 -0.01", "C 3.68 -0.71 0.00", "C -3.68 0.71 0.00", "C -2.46 -2.84 0.00", "C -1.23 -3.55 0.00", "C -3.68 -0.71 0.00", "C -2.46 -1.42 0.00", "C -2.46 1.42 0.00", "C -1.23 0.71 -0.01", "C -2.46 2.84 0.00", "C 0.00 -2.84 0.00", "C 1.23 -3.55 0.00", "C -1.23 -0.71 0.00", "C 0.00 -1.42 0.00"], "top_of_the_path": ["Ar -0.10 0.81 -0.72", "C 0.67 2.31 -2.34", "C 1.67 1.55 -2.16", "C -1.20 3.55 -0.80", "C 0.12 3.18 -1.39", "C 2.42 -2.87 0.13", "C 1.22 -0.78 0.56", "C 2.38 -1.43 0.10", "C 2.62 1.58 -1.13", "C 3.66 0.71 -0.56", "C 1.31 3.70 -0.74", "C 2.53 2.96 -0.66", "C 3.61 -0.70 -0.24", "C -3.72 0.67 0.29", "C -2.50 -2.92 0.70", "C -1.26 -3.61 0.61", "C -3.73 -0.75 0.54", "C -2.53 -1.50 0.74", "C -2.47 1.35 0.05", "C -1.42 0.50 0.38", "C -2.39 2.76 -0.41", "C -0.02 -2.91 0.55", "C 1.21 -3.60 0.33", "C -1.29 -0.83 0.73", "C 0.01 -1.50 0.66"]}, "run_times": ["r²SCAN+rVV10 relaxations of the perfect sheet's unit in VASP, at eight lattice constants (2 atoms): 292 s on 8 vCPUs (AMD EPYC).", "r²SCAN+rVV10 relaxation in VASP, with any trials of other spin states, 4 runs (72 to 73 atoms): 331 to 1,323 s each on 16 vCPUs (AMD EPYC, Intel Xeon).", "a search for resting places and paths, by the learned potential PET-MAD-S 1.6 (73 atoms): 1,147 s on 8 vCPUs (AMD EPYC).", "r²SCAN+rVV10 relaxation of one image across its path, in VASP, 21 runs (73 atoms): 443 to 1,925 s each on 16 vCPUs (AMD EPYC, Intel Xeon).", "r²SCAN+rVV10 search for a saddle in VASP, with the guest's vibrations and any trials of other spin states there (73 atoms): 2,819 s on 16 vCPUs (AMD EPYC).", "single points in VASP, with any trials of other spin states, by r²SCAN+rVV10, rev-vdW-DF2, RPBE+D3(0), 3 runs (72 to 73 atoms): 2,871 to 9,562 s each on 16 vCPUs (AMD EPYC, Intel Xeon).", "single points in VASP, with any trials of other spin states, by r²SCAN+rVV10, HSE06+D3(BJ), 3 runs (72 to 73 atoms): 2,319 to 6,237 s each on 32 vCPUs (AMD EPYC).", "single points in VASP, with any trials of other spin states, by r²SCAN+rVV10 (72 atoms): 4,142 s on 16 vCPUs (AMD EPYC).", "single points in VASP, with any trials of other spin states, by r²SCAN+rVV10, rev-vdW-DF2, RPBE+D3(0) (1 atoms): 249 s on 8 vCPUs (AMD EPYC).", "single points in VASP, with any trials of other spin states, by r²SCAN+rVV10, HSE06+D3(BJ) (1 atoms): 208 s on 8 vCPUs (AMD EPYC).", "single points in VASP, with any trials of other spin states, by r²SCAN+rVV10 (1 atoms): 88 s on 8 vCPUs (AMD EPYC)."]}